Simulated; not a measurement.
{"fragment": "cyclo[C(CH2CH3)(O)CHCCHCH]", "formula": "C7H8O", "face": "Ir(211)", "about": "Part of a network of reactions for the thermal atomic layer deposition of Ir on itself. The slab was cut from the crystal at rev-vdW-DF2's lattice (a = 3.859 Å), and is 8.5 Å thick, with its lowest 50% of atoms held. It has (111) terraces three atoms wide, between (100) steps. In rev-vdW-DF2's tests of this slab with Cl, CO and an adatom, a finer k-mesh than the energies' moved an energy of adsorption by up to 0.008 eV (0.4%), a wider cell (where the site was the same) by 0.009 eV (0.5%), and more held layers by 0.02 eV (1.2%), where the percentages are of those energies' mean size.", "method": "Plane-wave PAW DFT. rev-vdW-DF2 made the structures and vibrations, from starts that learned potentials proposed, and r²SCAN+rVV10, optB88-vdW and RPBE are single points on those structures. optB88-vdW is close kin to rev-vdW-DF2, so their agreement shows little, and RPBE has no dispersion, so it binds large fragments too weakly. A star marks what is adsorbed. Each fragment is alone in its cell on a clean face, where a film that grows is crowded and rough. Energies are electronic, with no zero-point energy unless they say so. The slab is Ir72, with its lowest 36 atoms held, in a cell of 1.09 nm² by 27.5 Å, with a dipole correction. Its k-mesh is 2×2 shifted for structures and 3×3 shifted for energies, which are extrapolated from a Gaussian smearing of 0.2 eV. Each energy had a search for lower electronic states. rev-vdW-DF2's also tested for a magnet, and the other methods have spin only where it found one. Free molecules and solids were relaxed in rev-vdW-DF2 too, in cells and meshes of their own, and each method has one cutoff for them and the slab. Atoms count as bonded within 1.22 times the sum of their covalent radii plus 0.1 Å, and hollows of different stacking aren't told apart. Wavenumbers are with the slab held still, so by the reduced mass the stretch of a bond to one of its atoms is too low, by up to about half where that atom is much the lighter.", "search": "The learned potential PET-MAD relaxed 112 starts, which were made by docking it at random sites. It then tried 96 changes to the lowest. Another learned potential relaxed 144 more starts. DFT relaxed 5 of the proposed structures.", "known_errors": ["Against 9 binding energies of H, O and small molecules on Ru, Rh and Ir, derived from measurements, the mean absolute error was 0.33 eV (29% of the mean size) in rev-vdW-DF2, 0.49 (43%) in r²SCAN+rVV10, 0.33 (29%) in optB88-vdW and 0.29 (25%) in RPBE. In rev-vdW-DF2, all of them were too strong. RPBE's error is mostly that of NH₃ and two alkanes, which it binds too weakly or not at all. In rev-vdW-DF2, 7 differences between them of over 0.2 eV (0.61 on average) were 25% off, and 100% had the right sign. So rev-vdW-DF2 missed our pass mark (0.2 eV and 25%, with differences under 50% off and 85% right in sign). Trends between faces are barely tested. No measured case had a halogen, a precursor or a large ligand, or was on Mo or a compound.", "A random 75 early fragments were searched again, about three times as hard and from another seed. In rev-vdW-DF2 that found a state over 0.1 eV lower (3% of a mean formation energy) in 6 of them, by at most 0.8 eV. The larger ones among them had had about 50 to 65 starts on PET-MAD, where later ones have 112."], "first_starts_that_became_something_else_on_PET-MAD": {"CH3CH2C(O)CHCCHCH*": 6, "[CH3][CH2][C]12[CH][C][CH][CH]1[O]2*": 5, "[CH3][CH2][C]12[CH][CH][C][CH]1[O]2*": 2, "cyclo[C(CH2CH3)(O)CCCHCH]* + H*": 1, "others": 3}, "formation_energy_eV": {"reaction": "7 CH4(g) + H2O(g) → cyclo[C(CH2CH3)(O)CHCCHCH]* + 11 H2(g)", "rev-vdW-DF2": 5.97, "r²SCAN+rVV10": 6.66, "optB88-vdW": 6.03, "RPBE": 8.56, "range": "2.59 eV, 38% of their mean size (0.69 eV without RPBE)", "signs": "agree"}, "in_rev-vdW-DF2": {"bonded": "O to 1 Ir; C to 1 Ir (×3); C to 2 Ir", "bonds_to_the_slab_Å": {"O9–Ir(s)": [1.95], "C10–Ir(s)": [2.12], "C12–Ir(s)": [2.1, 2.17], "C13–Ir(s)": [2.11], "C15–Ir(s)": [2.18]}, "own_bonds_Å": {"C1–C5": 1.53, "C5–C8": 1.54, "C8–O9": 1.43, "C8–C10": 1.55, "C10–C12": 1.45, "C12–C13": 1.5, "C8–C15": 1.56, "C13–C15": 1.52}, "bader_charge_e": -0.73, "bader_charges_e": {"C1": 0.03, "C5": 0.05, "C8": 0.49, "O9": -0.89, "C10": -0.12, "C12": -0.24, "C13": -0.1, "C15": -0.11}, "work_function_eV": {"clean": 5.53, "with_it": 5.0}, "d_band_centre_of_the_bonded_atoms_when_clean_eV": -2.05, "largest_move_of_a_slab_atom_Å": 0.2, "wavenumbers_cm-1": "75 91 134 168 193 224 265 286 384 443 466 501 532 589 616 659 725 762 772 817 863 879 916 928 950 965 996 1049 1079 1103 1119 1164 1211 1242 1266 1306 1363 1419 1447 1453 2929 2953 2963 2983 3003 3014 3028 3059", "poses_and_their_eV_above_it_on_the_structures_mesh": [["O to 1 Ir; C to 1 Ir (×3); C to 2 Ir", 0.0], ["O to 2 Ir; C to 1 Ir (×3); C to 2 Ir", 0.08], ["O to 2 Ir; C to 1 Ir (×3); C to 2 Ir", 0.12], ["O to 1 Ir; C to 1 Ir (×4)", 0.38]], "structure_Å": "C1 0.00 0.00 4.14; H2 -0.16 -0.12 5.22; H3 -0.54 -0.81 3.64; H4 -0.45 0.95 3.83; C5 1.49 -0.03 3.82; H6 1.94 -0.99 4.13; H7 2.01 0.76 4.39; C8 1.82 0.18 2.33; O9 1.23 1.44 1.96; C10 3.34 0.23 2.06; H11 3.96 0.95 2.59; C12 3.79 -1.02 1.49; C13 2.59 -1.91 1.33; H14 2.60 -2.89 1.83; C15 1.36 -1.04 1.47; H16 0.47 -1.55 1.84; Ir(s) 1.20 2.05 0.11; Ir(s) 3.42 0.47 -0.04; Ir(s) 5.36 -1.44 0.16; Ir(s) 2.95 -2.25 -0.72; Ir(s) 0.90 -0.52 -0.60"}, "run_times": ["a search for a fragment's poses with the learned potential PET-MAD (88 atoms): 535 s on 16 vCPUs (AMD EPYC).", "relaxations with a learned potential, and not DFT (88 atoms): 19 s on one shared H100.", "rev-vdW-DF2 relaxation of a slab, 6 runs (72 to 88 atoms): 37 to 313 s each on 16 vCPUs (AMD EPYC, Intel Xeon).", "rev-vdW-DF2 single point on a slab, with a search for lower electronic states, 3 runs (72 to 88 atoms): 43 to 641 s each on 16 vCPUs (AMD EPYC, Intel Xeon).", "r²SCAN+rVV10 single point on a slab, with a search for lower electronic states, 2 runs (72 to 88 atoms): 302 to 660 s each on 16 vCPUs (AMD EPYC, Intel Xeon).", "optB88-vdW single point on a slab, with a search for lower electronic states, 2 runs (72 to 88 atoms): 76 to 114 s each on 16 vCPUs (AMD EPYC).", "RPBE single point on a slab, with a search for lower electronic states, 2 runs (72 to 88 atoms): 53 to 77 s each on 16 vCPUs (AMD EPYC).", "rev-vdW-DF2 force constants of an adsorbate by finite differences in the DFT code, 3 runs (88 atoms): 713 to 1,978 s each on 16 vCPUs (AMD EPYC, Intel Xeon)."]}